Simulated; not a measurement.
{"formula": "Sr4Ti3O10", "space_group": "I4/mmm", "property": "Seebeck coefficient against doping and temperature", "of": {"carriers": "holes"}, "method": {"name": "Boltzmann equation at a constant relaxation time, on HSE06's bands with spin–orbit coupling, as our own script fitted them to its levels and r²SCAN's", "program": "The DFT code and BoltzTraP2 26.3.1", "known_error": "In our only tests with gaps over 1 eV in r²SCAN, on three oxides and TiCoSb, whose gaps reach 2.2 eV, it fell short of all 14 measured coefficients, typically by a third. Our checks add no k-points between the lines that a note describes, so a value can occasionally be off by several times what they show, above all where many bands cross near an edge, as in a supercell."}, "notes": ["Each mass is that of one parabolic band with as many holes and the same conductivity or Seebeck coefficient.", "The values without an axis are for grains of all orientations side by side.", "While one sign of carrier conducts, the coefficient depends on how the relaxation time changes with energy, and not on its length. The second set of values has scattering in proportion to the density of states, which in doped crystals missed measurements by more, nearly always falling short, and sometimes had the wrong sign.", "Doping only moves the Fermi level in the static crystal's bands, which is crude at 10²¹ per cm³. Phonon drag and polarons are left out, and whether the crystal can be so doped or so heated isn't calculated.", "The remaining notes are on the crystal's structure and ground state.", "The gap in r²SCAN is typically 20 to 30% too narrow, by our tests."], "caution": "Some of these results are doubtful; see the notes after them.", "structure": {"cell": {"a": 3.905, "c": 28.146}, "sites": [["Sr", "4e", 0, 0, 0.2976], ["Sr", "4e", 0, 0, 0.4315], ["Ti", "2a", 0, 0, 0], ["Ti", "4e", 0, 0, 0.1401], ["O", "4c", 0, 0.5, 0], ["O", "4e", 0, 0, 0.0694], ["O", "4e", 0, 0, 0.2093], ["O", "8g", 0, 0.5, 0.1389]], "relaxed_in": "r²SCAN", "starting_structure": "a calculated one from the Materials Project"}, "values": {"net_doping_per_cm3": [1e+18, 1e+19, 1e+20, 1e+21], "seebeck_coefficient_microvolt_per_K": {"300 K": [677, 479, 292, 146], "600 K": [790, 591, 394, 205], "900 K": [832, 634, 436, 240]}, "seebeck_coefficient_with_scattering_by_density_of_states_microvolt_per_K": {"300 K": [572, 374, 187, 91], "600 K": [731, 533, 340, 182], "900 K": [799, 601, 404, 219]}, "seebeck_coefficient_by_axis_microvolt_per_K": {"a": {"300 K": [676, 479, 294, 152], "600 K": [794, 596, 399, 210], "900 K": [835, 637, 439, 242]}, "c": {"300 K": [null, null, null, null], "600 K": [null, null, null, null], "900 K": [null, null, null, 210]}}, "conductivity_over_relaxation_time_1e18_per_ohm_m_s": {"300 K": [0.011, 0.11, 1.1, 8.6], "600 K": [0.0088, 0.088, 0.87, 8.3], "900 K": [0.0083, 0.083, 0.83, 8.1]}, "conductivity_over_relaxation_time_by_axis_1e18_per_ohm_m_s": {"a": {"300 K": [0.015, 0.15, 1.4, 12], "600 K": [0.012, 0.12, 1.2, 11], "900 K": [0.012, 0.12, 1.1, 11]}, "c": {"300 K": [null, null, null, null], "600 K": [null, null, null, null], "900 K": [null, null, null, 1.6]}}, "fermi_level_below_the_valence_band_top_eV": {"300 K": [-0.13, -0.07, -0.01, 0.07], "600 K": [-0.34, -0.22, -0.1, 0.03], "900 K": [-0.56, -0.38, -0.2, -0.01]}, "conductivity_mass_in_electron_masses": {"300 K": [2.5, 2.5, 2.6, 3.3], "600 K": [3.2, 3.2, 3.2, 3.4], "900 K": [3.4, 3.4, 3.4, 3.5]}, "seebeck_mass_in_electron_masses": {"300 K": [4.1, 4.2, 4.4, 5.9], "600 K": [5.0, 5.0, 5.0, 5.0], "900 K": [4.6, 4.6, 4.6, 4.5]}, "highest_power_factor_over_relaxation_time_1e10_W_per_m_K2_s": {"300 K": 18, "600 K": 35, "900 K": 47}, "doping_at_that_power_factor_per_cm3": {"300 K": 1e+21, "600 K": 1e+21, "900 K": 1e+21}, "seebeck_coefficient_at_that_power_factor_microvolt_per_K": {"300 K": 146, "600 K": 205, "900 K": 240}, "gap_of_these_bands_eV": 3.36}, "ground_state": {"method": "r²SCAN", "program": "dft", "energy_above_hull_meV_per_atom": 0, "magnetic_order": "none"}, "notes_on_the_results": {"notes": ["The bands are r²SCAN's, corrected by a fit to HSE06's own levels at 36 k-points. Near the edges the fit misses a point that is left out of it by about 2 meV, on average.", "The bands have a gap of 3.36 eV, against a gap of 2.26 eV in r²SCAN with spin–orbit coupling.", "The sums count the calculated bands' states within 1.2 eV of the band edges, with BoltzTraP2's limit on the Fermi function's argument (fd._FD_XMAX) set to 60. For the second set, our script finds the mean squared velocity at each energy in bins of 0.005 meV, on up to eight randomly shifted k-meshes.", "BoltzTraP2 interpolated the bands from 392 k-points that symmetry leaves distinct, and misses further points near the edges by about 1 meV. The crystal's lattice planes lie up to 14.1 Å apart, so each k-point near a band edge was put on a line of 16 across the zone, at right angles to those planes. As a check, the sums were repeated with lines of half as many, and with a Fourier series that is smoother from one line to the next, each time with other random shifts. That changes the given tables of Seebeck coefficients and conductivities by 5% or less, with a coefficient's size taken as at least 86 μV/K and at most 500. Any that it changes by over 5%, or doesn't give, is null, as is an axis's coefficient wherever its conductivity is. So is any mass or power factor that rests on one, or itself changes by over 10%, or whose best doping isn't settled.", "The highest power factor is sought among the dopings of 10¹⁷ to 10²¹ per cm³ that give the coefficient the carriers' own sign, and leave the Fermi level within 0.5 eV of the gap. At 300, 600 and 900 K it is still rising at one of those limits."]}, "run_times": {"this_property": ["r²SCAN+SOC single point with band energies, 7 runs (17 atoms, 49 k-points): from 35 s (bands at 6 k-points) to 3.0 min (bands at 89 k-points) on 16 vCPUs, summing to 12 min.", "Gaussian-process model of a hybrid's correction to the bands, 3 runs: 1 to 2 s each on 4 vCPUs (Intel Xeon), summing to 4 s.", "HSE06+SOC single point with band energies, 2 runs (17 atoms, 25 k-points, light settings): 15 min (bands at 12 k-points) and 20 min (bands at 18 k-points) on 16 vCPUs.", "BoltzTraP2, band interpolation and Boltzmann transport, 3 runs (17 atoms, 16 bands): from 24 s (216 irreducible k-points) to 35 s (392 irreducible k-points) on 4 vCPUs (AMD EPYC), summing to 91 s.", "Together these used 12 vCPU-hours."]}}